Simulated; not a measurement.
{"fragment": "Ru(CH3CH(CH2)CH3)Cl(CO)3", "formula": "RuC7H9O3Cl", "abbreviations": {"CH3CH(CH2)CH3": "isobutyl, C4H9"}, "face": "RuAl(110)", "about": "Part of a network of reactions for the thermal atomic layer deposition of RuAl on itself. The slab was cut from the crystal at rev-vdW-DF2's lattice (a = 2.993 Å), and is 6.3 Å thick, with its lowest 50% of atoms held and Al and Ru outermost. In rev-vdW-DF2 its surface energy is 42% above that of the lowest face that was tried, (100), at chemical potentials midway between those of the film's equilibria with its two neighbouring solids. In rev-vdW-DF2's tests of this slab with Cl, CO and an adatom, a finer k-mesh than the energies' moved an energy of adsorption by up to 0.007 eV (0.4%), a wider cell (where the site was the same) by 0.01 eV (0.6%), and more held layers by 0.05 eV (2.7%), where the percentages are of those energies' mean size. The clean slab has no moment in rev-vdW-DF2, but r²SCAN+rVV10 has a magnetic state that is 1 meV an atom lower, which isn't used.", "method": "Plane-wave PAW DFT. rev-vdW-DF2 made the structures and vibrations, from starts that learned potentials proposed, and r²SCAN+rVV10, optB88-vdW and RPBE are single points on those structures. optB88-vdW is close kin to rev-vdW-DF2, so their agreement shows little, and RPBE has no dispersion, so it binds large fragments too weakly. A star marks what is adsorbed. Each fragment is alone in its cell on a clean face, where a film that grows is crowded and rough. Energies are electronic, with no zero-point energy unless they say so. The slab is Al56Ru56, with its lowest 56 atoms held, in a cell of 1.77 nm² by 27.5 Å, with a dipole correction. Its k-mesh is 2×2 shifted for structures and 3×3 shifted for energies, which are extrapolated from a Gaussian smearing of 0.2 eV. Each energy had a search for lower electronic states. rev-vdW-DF2's also tested for a magnet, and the other methods have spin only where it found one. Free molecules and solids were relaxed in rev-vdW-DF2 too, in cells and meshes of their own, and each method has one cutoff for them and the slab. Atoms count as bonded within 1.22 times the sum of their covalent radii plus 0.1 Å, and hollows of different stacking aren't told apart. Wavenumbers are with the slab held still, so by the reduced mass the stretch of a bond to one of its atoms is too low, by up to about half where that atom is much the lighter.", "search": "The learned potential PET-MAD relaxed 112 starts, which were made by docking it at random sites. It then tried 96 changes to the lowest. Another learned potential relaxed 144 more starts. DFT relaxed 4 of the proposed structures.", "known_errors": ["Against 9 binding energies of H, O and small molecules on Ru, Rh and Ir, derived from measurements, the mean absolute error was 0.33 eV (29% of the mean size) in rev-vdW-DF2, 0.49 (43%) in r²SCAN+rVV10, 0.33 (29%) in optB88-vdW and 0.29 (25%) in RPBE. In rev-vdW-DF2, all of them were too strong. RPBE's error is mostly that of NH₃ and two alkanes, which it binds too weakly or not at all. In rev-vdW-DF2, 7 differences between them of over 0.2 eV (0.61 on average) were 25% off, and 100% had the right sign. So rev-vdW-DF2 missed our pass mark (0.2 eV and 25%, with differences under 50% off and 85% right in sign). Trends between faces are barely tested. No measured case had a halogen, a precursor or a large ligand, or was on Mo or a compound.", "In all 26 whole reactions that were checked against tabulated enthalpies (of metal halides, carbonyls and RuO₄), all four methods put the way from the gaseous precursor to the film too far uphill, by a mean 1.6 to 1.9 eV a molecule (47% to 57% of the mean size). Their spread doesn't show this error, and how it's shared among the steps is unknown.", "A random 75 early fragments were searched again, about three times as hard and from another seed. In rev-vdW-DF2 that found a state over 0.1 eV lower (3% of a mean formation energy) in 6 of them, by at most 0.8 eV. The larger ones among them had had about 50 to 65 starts on PET-MAD, where later ones have 112."], "first_starts_that_became_something_else_on_PET-MAD": {"Ru(CH3CH(CH2)CH3)Cl(CO)2* + CO*": 45, "Ru(CH3CH(CH2)CH3)(CO)2* + CO* + Cl*": 11, "Ru(CH3CH(CH2)CH3)(CO)3* + Cl*": 9, "Ru(CH3CH(CH2)CH3)Cl(CO)* + 2 CO*": 4, "others": 2}, "formation_energy_eV": {"reaction": "Ru(solid) + 7 CH4(g) + 3 H2O(g) + HCl(g) → Ru(CH3CH(CH2)CH3)Cl(CO)3* + 13 H2(g)", "rev-vdW-DF2": 3.93, "r²SCAN+rVV10": 4.29, "optB88-vdW": 3.78, "RPBE": 7.16, "range": "3.38 eV, 71% of their mean size (0.51 eV without RPBE)", "signs": "agree"}, "in_rev-vdW-DF2": {"bonded": "Ru to 2 Al and 2 Ru; C to 1 Al and 2 Ru (×3); O to 1 Ru (×2); Cl to 2 Ru", "bonds_to_the_slab_Å": {"Ru1–Al(s)": [2.58, 2.63], "Ru1–Ru(s)": [2.69, 2.89], "C15–Ru(s)": [1.99, 2.06], "C15–Al(s)": [2.39], "C17–Ru(s)": [2.11, 2.25], "C17–Al(s)": [2.34], "O18–Ru(s)": [2.24], "C19–Ru(s)": [2.12, 2.22], "C19–Al(s)": [2.32], "O20–Ru(s)": [2.22], "Cl21–Ru(s)": [2.5, 2.59]}, "own_bonds_Å": {"Ru1–C2": 2.14, "C2–C5": 1.52, "C5–C7": 1.53, "C5–C11": 1.54, "Ru1–O16": 2.29, "C15–O16": 1.24, "Ru1–C17": 2.01, "C17–O18": 1.24, "Ru1–C19": 2.0, "C19–O20": 1.24, "Ru1–Cl21": 2.6}, "bader_charge_e": -2.37, "bader_charges_e": {"Ru1": 0.34, "C2": -0.15, "C5": 0.08, "C7": 0.02, "C11": 0.03, "C15": 0.37, "O16": -1.09, "C17": 0.33, "O18": -1.06, "C19": 0.32, "O20": -1.06, "Cl21": -0.47}, "work_function_eV": {"clean": 4.91, "with_it": 5.06}, "d_band_centre_of_the_bonded_atoms_when_clean_eV": -0.83, "largest_move_of_a_slab_atom_Å": 0.24, "wavenumbers_cm-1": "48 56 89 95 110 113 142 147 163 173 177 189 201 216 234 253 262 280 293 304 326 352 379 385 392 397 406 415 442 451 547 561 721 812 903 923 941 983 1045 1122 1143 1185 1286 1322 1344 1364 1394 1431 1435 1446 1453 1461 1484 1497 2926 2930 2934 2942 2990 2993 2998 3004 3011", "poses_and_their_eV_above_it_on_the_structures_mesh": [["Ru to 2 Al and 2 Ru; C to 1 Al and 2 Ru (×3); O to 1 Ru (×2); Cl to 2 Ru", 0.0], ["Ru to 2 Al and 2 Ru; C to 1 Al and 2 Ru (×3); O to 1 Ru (×2); Cl to 2 Ru", 0.02], ["Ru to 2 Al and 2 Ru; C to 1 Al and 2 Ru (×3); O to 1 Ru (×2); Cl to 1 Al and 1 Ru", 0.42]], "structure_Å": "Ru1 0.00 0.00 1.93; C2 0.03 -0.52 4.00; H3 -0.82 -1.21 4.14; H4 -0.23 0.47 4.41; C5 1.29 -1.06 4.67; H6 2.13 -0.38 4.46; C7 1.67 -2.47 4.22; H8 0.85 -3.18 4.40; H9 1.91 -2.51 3.14; H10 2.56 -2.82 4.76; C11 1.05 -1.05 6.19; H12 1.95 -1.41 6.72; H13 0.81 -0.04 6.56; H14 0.22 -1.72 6.46; C15 0.19 2.50 1.44; O16 0.34 2.16 2.62; C17 1.96 -0.28 1.60; O18 3.00 -0.05 2.23; C19 -0.38 -1.93 1.58; O20 -0.91 -2.86 2.22; Cl21 -2.48 0.73 2.17; Al(s) 1.19 1.04 -0.17; Al(s) -1.34 -0.73 -0.16; Ru(s) 1.20 -1.66 0.19; Ru(s) -1.30 1.88 0.17; Ru(s) 1.13 3.60 0.08; Ru(s) 3.57 0.09 0.08; Ru(s) -1.25 -3.29 0.06; Ru(s) -3.71 0.19 0.06"}, "notes_on_the_results": {"doubts": ["It has a ligand that touches its Ru only by another atom than the usual C, which is 2.55 Å away."]}, "run_times": ["a search for a fragment's poses with the learned potential PET-MAD (133 atoms): 1,786 s on 16 vCPUs (Intel Xeon).", "relaxations with a learned potential, and not DFT (133 atoms): 43 s on one shared H100.", "rev-vdW-DF2 relaxation of a slab, 5 runs (112 to 133 atoms): 59 to 911 s each on 16 vCPUs (AMD EPYC, Intel Xeon).", "rev-vdW-DF2 single point on a slab, with a search for lower electronic states, 2 runs (112 atoms): 66 to 574 s each on 16 vCPUs (AMD EPYC, Intel Xeon).", "r²SCAN+rVV10 single point on a slab, with a search for lower electronic states, 2 runs (112 to 133 atoms): 235 to 550 s each on 16 vCPUs (AMD EPYC, Intel Xeon).", "optB88-vdW single point on a slab, with a search for lower electronic states, 2 runs (112 to 133 atoms): 107 to 145 s each on 16 vCPUs (AMD EPYC, Intel Xeon).", "RPBE single point on a slab, with a search for lower electronic states, 2 runs (112 to 133 atoms): 84 s each on 16 vCPUs (AMD EPYC, Intel Xeon).", "a run of the DFT code that needed more memory (133 atoms): 1,244 s on 16 vCPUs (Intel Xeon).", "rev-vdW-DF2 single point on a slab, with a search for lower electronic states (133 atoms): 248 s on 32 vCPUs (AMD EPYC).", "rev-vdW-DF2 force constants of an adsorbate by finite differences in the DFT code, 4 runs (133 atoms): 817 to 2,438 s each on 16 vCPUs (AMD EPYC)."]}